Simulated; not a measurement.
{"formula": "NH4Br", "space_group": "P4/nmm", "property": "band gap", "method": {"name": "HSE06, without phonons or spin–orbit coupling, but for the values that name the coupling", "program": "dft", "known_error": "In our tests on crystals of molecules or rare-gas atoms, HSE06's gap was 2 to 4.6 eV narrower than our G₀W₀'s and 3.8 narrower than one measured band gap, though 0.3 above one edge of absorption."}, "structure": {"origin_choice": 2, "cell": {"a": 5.664, "c": 4.016}, "sites": [["N", "2a", 0.75, 0.25, 0], ["H", "8i", 0.25, 0.601, 0.1482], ["Br", "2c", 0.25, 0.25, 0.4785]], "relaxed_in": "r²SCAN+rVV10", "starting_structure": "a calculated one from the Materials Project"}, "values": {"band_gap_eV": 5.59, "gap_type": "direct", "valence_top_at": "Γ", "conduction_bottom_at": "Γ", "least_direct_gap_eV": 5.59, "band_gap_with_spin_orbit_eV": 5.49}, "ground_state": {"method": "r²SCAN+rVV10", "program": "dft", "energy_above_hull_meV_per_atom": 0, "band_gap_eV": 4.88, "magnetic_order": "none"}, "notes_on_the_results": {"notes": ["The gap with spin–orbit coupling is HSE06's, less the 0.10 eV that the coupling takes from the gap in r²SCAN on this structure."]}, "run_times": {"this_property": ["HSE06 single point with band energies (12 atoms, 54 k-points, bands at 3 k-points): 6 s on 16 vCPUs (Intel Xeon).", "r²SCAN single point, 2 runs (12 atoms): 4 s (72 k-points) and 6 s (300 k-points) on 4 vCPUs (Intel Xeon).", "r²SCAN single point with band energies, 2 runs (12 atoms, 72 k-points): 5 s (bands at 6 k-points) and 6 s (bands at 54 k-points) on 4 vCPUs (Intel Xeon).", "r²SCAN+SOC single point with band energies (12 atoms, 72 k-points, with a search for the band edges over many further k-points): 6 s on 16 vCPUs (Intel Xeon).", "Together these used 4.6 vCPU-minutes.", "Of these, the runs added for a study of the band edges with spin–orbit coupling (methods run: r²SCAN, r²SCAN+SOC) used 3.0 vCPU-minutes.", "A calculation may also rest on runs that weren't added for it."]}}